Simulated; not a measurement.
{"formula": "InP", "space_group": "P6_3mc", "property": "point defect", "of": {"defect": "Mg on In's site"}, "method": {"name": "r²SCAN+rVV10 supercell at one k-point, searched from several starting structures in PBEsol, corrected for its size, and set against HSE06's band edges", "program": "VASP 6.6.1, with our DFT code for the band edges and the permittivity, and pydefect 0.10.1 for the correction", "known_error": "Twenty-four acceptors' levels were 0.26 eV from measured ones on average, and mostly too deep; formation energies were 0.5 eV off for Schottky and Frenkel pairs, nearly all in halides, and a like calculation of neutral oxygen vacancies was 0.8 eV off."}, "notes": ["Charges from +1 to −1 were calculated, in a supercell of 48 atoms whose images lie 10.8 Å apart. There, at one mean-value k-point, away from Γ, VASP relaxed eight defect structures with PBEsol, and then, with r²SCAN+rVV10, the best at each charge that the defect held. A relaxation stops, often at its first step in the second functional, once it is predicted to gain under 4 meV more in the first or 8 meV in the second, and that gain is counted. One that runs out of steps may have up to 50 meV left. The size correction (after Kumagai and Oba) uses a static permittivity of 11.8 to 12.5 by axis.", "Only the nearest neighbours are listed, so longer bonds may be left out.", "The remaining notes are on the crystal's structure and ground state.", "The gap in r²SCAN+rVV10 is typically 20 to 30% too narrow, by our tests."], "caution": "Some of these results are doubtful; see the notes after them.", "values": {"host_band_gap_eV": 1.48, "stable_charges": [0, -1], "transition_levels": [{"charges": "0/-1", "above_valence_band_eV": 0.06, "below_conduction_band_eV": 1.42, "kind": "shallow acceptor"}], "formation_energy_with_fermi_level_at_valence_band_top_eV": {"0": 1.11, "-1": 1.17}, "formation_energy_with_fermi_level_in_mid_gap_eV": 0.43, "growth_for_these_energies": {"favours_the_defect": "most", "chemical_potentials_from_elements_at_0_K_eV": {"Mg": -1.23, "In": -0.51}, "in_equilibrium_with": ["solid Mg₃P₂ from the Materials Project", "solid MgP₄ from the Materials Project"]}}, "measured": ["Measured on InP (F-43m): defect level above the valence band 41 meV, or 0.041 eV (for Mg, acceptor).", "Measured on InP (F-43m): defect level above the valence band 41 meV (for Mg, shallow acceptor, cation site).", "Measured on InP (F-43m): defect level above the valence band 0.041 eV (for Mg, shallow acceptor).", "Measured on InP (F-43m): defect level above the valence band 41 meV (for Mg, acceptor).", "Measured on InP (F-43m): defect level above the valence band 41 meV, or 0.041 eV (for Mg, shallow acceptor, cation site)."], "structure": {"cell": {"a": 4.155, "c": 6.82}, "sites": [["In", "2b", "1/3", "2/3", 0], ["P", "2b", "1/3", "2/3", 0.3745]], "relaxed_in": "r²SCAN+rVV10", "starting_structure": "a calculated one from the Open Quantum Materials Database"}, "ground_state": {"method": "r²SCAN+rVV10", "program": "our DFT code", "energy_above_hull_meV_per_atom": 0, "magnetic_order": "none"}, "notes_on_the_results": {"notes": ["Aligned by the mean electrostatic potential, HSE06's valence-band top lies 0.22 eV below r²SCAN+rVV10's, and its conduction-band bottom 0.12 eV above r²SCAN+rVV10's, whose gap is 1.13 eV with the supercell's settings. Unless it is said below, a deep level stays put while those edges move, so its depth changes by that edge's shift.", "The level (0/−1) is shallow: no deeper state of its hole was found by a search that began in PBEsol, and a hydrogen-like model with a calculated band mass of 0.63 free-electron masses binds it by roughly 0.06 eV.", "At a charge of −1, it has 4 P at 2.50 Å, where In had 4 P at 2.55 Å.", "With the Fermi level at the valence-band top, the formation energy is 2.48 eV at a charge of +1. By these runs that charge is never stable, and in a larger cell the defect may not keep it.", "With the Fermi level less than 0.31 eV below the conduction-band bottom its energy is below zero, so it would form until it had pushed the Fermi level back.", "Another form of this crystal is 5 meV per atom lower, so this one may be unstable to a distortion that this supercell can't hold."]}, "run_times": {"this_property": ["Our DFT code, r²SCAN single point, 2 runs (4 atoms): 5 s (144 k-points) and 6 s (486 k-points) on 4 vCPUs (AMD EPYC).", "Our DFT code, r²SCAN single point with band energies, 3 runs (4 atoms): from 6 s (245 k-points, bands at 4 k-points) to 9 s (144 k-points, bands at 3 k-points) on 4 vCPUs, summing to 23 s.", "Our DFT code, HSE06 single point (4 atoms, 196 k-points): 13 s on 16 vCPUs (AMD EPYC).", "Our DFT code, r²SCAN DFPT Γ-point phonons, permittivity and Born charges with their ground state (4 atoms, 320 k-points, 847-point k-mesh for the density and further k-points of its own for the field's response): 73 s on 4 vCPUs (AMD EPYC).", "pydefect, finite-size charge corrections, 7 runs: 2 to 3 s each on 4 vCPUs (AMD EPYC), summing to 18 s.", "Its runs, timed or not, include those on the perfect crystal, and any on an element, but not those behind its hull of competing phases."]}}